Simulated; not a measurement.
{"formula": "GaRhO3", "space_group": "Cmc2_1", "property": "one free layer's structure and bands, and the energy to peel it off the crystal", "method": {"name": "r²SCAN+rVV10, with HSE06 for the gap that is marked so", "program": "dft", "known_error": "In our tests its exfoliation energies lay within the wide scatter of measurements for three crystals and 35% under the one measurement for a fourth, the gaps of 11 monolayers were on average a fifth narrower than tunnelling spectra give on a substrate (which itself narrows them), and the ionisation energies of three dichalcogenides were within 0.15 eV of the usual values on a substrate, so that with the narrow gaps their affinities came out 0.4 to 0.6 eV too large, while wide-gap BN's ionisation energy was 1.5 eV too small. Those tests were all without HSE06."}, "notes": ["X lies along the layer's a, and Y along its b.", "The layer's values leave out spin–orbit coupling.", "The layer was relaxed with about 14 Å of vacuum between its images, keeping its symmetry, and wasn't tested for distortions or unstable vibrations. Its cell is converged to about 0.3% by its stress, with any steps made between relaxations in fixed cells.", "The space group and the ground state are the bulk crystal's, as are the sizes of the errors in the later notes, though their warnings about the method hold for the layer too.", "The remaining notes are on the crystal's structure and ground state.", "In our tests on compounds of Rh, Ir, Pd, Pt or Au with oxygen or a halogen, the gap in r²SCAN+rVV10 was typically 30 to 50% narrower than HSE06's, which may itself be too wide."], "caution": "Some of these results are doubtful; see the notes after them.", "structure": {"free_layer": {"layer_group_in_its_standard_setting": "pm2_1n", "cell": {"a": 3.158, "b": 4.943, "gamma": 90.0}, "columns": ["element", "x", "y", "height_Å"], "atoms": [["Ga", 0.5, 0.5287, -2.1], ["Ga", 0.0, 0.0287, 2.1], ["Rh", 0.0, 0.975, -1.109], ["Rh", 0.5, 0.475, 1.109], ["O", 0.0, 0.6861, -2.622], ["O", 0.5, 0.1663, -1.966], ["O", 0.5, 0.7404, -0.448], ["O", 0.0, 0.2404, 0.448], ["O", 0.0, 0.6663, 1.966], ["O", 0.5, 0.1861, 2.622]], "relaxed_in": "r²SCAN+rVV10"}, "bulk_crystal": {"cell": {"a": 3.181, "b": 13.672, "c": 4.912}, "sites": [["Ga", "4a", 0, 0.0873, 0], ["Rh", "4a", 0, 0.329, 0.0544], ["O", "4a", 0, 0.1065, 0.3645], ["O", "4a", 0, 0.2139, 0.7937], ["O", "4a", 0, 0.4407, 0.3268]], "relaxed_in": "r²SCAN+rVV10", "starting_structure": "a calculated one from the Alexandria database"}}, "values": {"exfoliation_energy_meV_per_Å2": 48.2, "exfoliation_energy_meV_per_atom": 75, "exfoliation_energy_without_relaxing_the_layer_meV_per_Å2": 59.9, "layer_band_gap_eV": 1.74, "layer_gap_is_direct": null, "layer_least_direct_gap_eV": 1.76, "layer_least_direct_gap_at": "a point 0.9 of the way from Γ to X", "layer_band_gap_hse06_eV": 3.28, "layer_ionisation_energy_eV": 5.8, "layer_electron_affinity_eV": 4.05, "layer_magnetic_order": "none", "layer_thickness_between_outermost_nuclei_Å": 5.24, "layer_strain_when_freed_percent": {"least": -0.7, "greatest": 0.6}, "layer_spacing_in_the_crystal_Å": 6.84, "shortest_contact_between_layers_Å": 2.73}, "ground_state": {"method": "r²SCAN+rVV10", "program": "dft", "energy_above_hull_meV_per_atom": 97, "magnetic_order": "none"}, "notes_on_the_results": {"notes": ["The layer's gap comes out indirect, with its valence top at a point 0.9 of the way from Γ to X and its conduction bottom at a point 0.5 of the way from Γ to Y, but by under 0.1 eV, too little for the method to settle.", "In HSE06, by the DFT code, at the same positions and without spin–orbit coupling, the layer's gap is 3.28 eV, direct or nearly so. The crystal's gap in HSE06 is 3.28 eV.", "The shortest contact between the crystal's layers is Ga–O, which may be partly a chemical bond, unlike those in the van der Waals crystals of our tests.", "The longer bonds between the layers would make the crystal count as three-dimensional if all were about 0.1 Å shorter, so calling it layered says little about how firmly the layers hold.", "The remaining notes are on the crystal's structure and ground state.", "The crystal lies 97 meV per atom above another structure of this formula, one from our own calculations in space group P6_3/mmc."]}, "run_times": {"this_property": ["r²SCAN+rVV10 single point, 5 runs (10 atoms): from 9 s to 12 s (both of those: 140 k-points) on 4 vCPUs (AMD EPYC), summing to 48 s.", "r²SCAN+rVV10 relaxation in a fixed cell, 4 runs (10 atoms, 35 k-points, cell with vacuum): from 13 s (5 steps) to 16 s (6 steps) on 4 vCPUs (AMD EPYC), summing to 58 s.", "r²SCAN+rVV10 single point with band energies (10 atoms, 35 k-points, bands at 64 k-points, cell with vacuum): 11 s on 16 vCPUs (AMD EPYC).", "r²SCAN+rVV10 single point with band energies, 2 runs (10 atoms, 35 k-points, cell with vacuum): 14 s (bands at 18 k-points) and 18 s (bands at 30 k-points) on 4 vCPUs (AMD EPYC).", "HSE06 single point with band energies, 2 runs (10 atoms): 19 s (135 k-points, bands at 7 k-points) and 30 s (42 k-points, bands at 6 k-points) on 16 vCPUs (AMD EPYC).", "Together these used 25 vCPU-minutes."]}}